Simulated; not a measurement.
{"formula": "BaO", "space_group": "Fm-3m", "property": "point defect", "of": {"defect": "O vacancy"}, "method": {"name": "r²SCAN supercell at one k-point, searched from several starting structures in PBEsol, corrected for its size, and set against HSE06's band edges", "program": "VASP 6.6.1, with our DFT code for the band edges and the permittivity, and pydefect 0.10.1 for the correction", "known_error": "Seven anion vacancies' levels were 0.6 eV from measured ones on average; formation energies were 0.5 eV off for Schottky and Frenkel pairs, nearly all in halides, and a like calculation of neutral oxygen vacancies was 0.8 eV off."}, "notes": ["Charges from +2 to 0 were calculated, in a supercell of 54 atoms whose images lie 11.8 Å apart. There, at one mean-value k-point, away from Γ, VASP relaxed five defect structures with PBEsol, and then, with r²SCAN, the best at each charge that the defect held. A relaxation stops, often at its first step in the second functional, once it is predicted to gain under 4 meV more in the first or 8 meV in the second, and that gain is counted. One that runs out of steps may have up to 50 meV left. The size correction (after Kumagai and Oba) uses a static permittivity of 59.", "The remaining notes are on the crystal's structure and ground state.", "The gap in r²SCAN is typically 20 to 30% too narrow, by our tests."], "caution": "Some of these results are doubtful; see the notes after them.", "structure": {"cell": {"a": 5.544}, "sites": [["Ba", "4a", 0, 0, 0], ["O", "4b", 0.5, 0.5, 0.5]], "relaxed_in": "r²SCAN", "starting_structure": "a measured one from the Crystallography Open Database"}, "values": {"host_band_gap_eV": 3.32, "stable_charges": [2, 1, 0], "further_charges_may_be_stable": true, "transition_levels": [{"charges": "+2/+1", "above_valence_band_eV": 2.3, "below_conduction_band_eV": 1.02}, {"charges": "+1/0", "above_valence_band_eV": null, "below_conduction_band_eV": null}], "formation_energy_with_fermi_level_at_valence_band_top_eV": {"+2": -4.85, "+1": -2.55, "0": null}, "formation_energy_with_fermi_level_in_mid_gap_eV": -1.52, "growth_for_these_energies": {"favours_the_defect": "most", "chemical_potentials_from_elements_at_0_K_eV": {"O": -5.46}, "in_equilibrium_with": ["solid Ba₂O from our own calculations"]}, "opposite_growth": {"chemical_potentials_from_elements_at_0_K_eV": {"O": -1.1}, "in_equilibrium_with": ["O₂ gas at 1000 K and 1 bar"], "adds_to_formation_energy_eV": 4.36}, "unpaired_electrons": {"+2": 0, "+1": 1}, "capture_of_a_carrier": {"charge_before": 1, "captures": "hole", "zero_phonon_line_eV": 2.3, "relaxation_energy_eV": 0.59, "mean_phonon_energy_meV": 38, "huang_rhys_factor": 15.4, "classical_barrier_to_nonradiative_capture_eV": 1.25, "emission_peak_if_radiative_eV": 1.72, "emission_width_at_300_K_eV": 0.44}}, "ground_state": {"method": "r²SCAN", "program": "our DFT code", "energy_above_hull_meV_per_atom": 0, "magnetic_order": "none"}, "notes_on_the_results": {"notes": ["Aligned by the mean electrostatic potential, HSE06's valence-band top lies 0.71 eV below r²SCAN's, and its conduction-band bottom 0.29 eV above r²SCAN's, whose gap is 2.32 eV with the supercell's settings. Unless it is said below, a deep level stays put while those edges move, so its depth changes by that edge's shift.", "The level (+1/0) isn't given: a further electron may well be held like the one before it, but this method can't show how deeply. It isn't known whether the defect can turn negative.", "At a charge of +2, its 6 nearest Ba (at first 2.77 Å away) move about 0.15 Å outwards. At a charge of +1, with one unpaired electron and 76% of the atoms' spin on six Ba, its 6 nearest Ba (at first 2.77 Å away) move about 0.1 Å outwards.", "At a charge of +1 the defect can capture a hole from the valence-band top, which frees 2.30 eV. The atoms then move, by 1.9 amu^½ Å in mass-weighted distance, and give 0.59 eV to phonons, so the emission peaks at 1.72 eV. Of that relaxation, 0.36 eV is the correction for the cell's size, mostly for the ions' polarisation beyond it. The motion and its forces are only those within the cell. By the forces that set off that motion, the phonons' mean energy is 38 meV, and so the Huang–Rhys factor is 15. That makes the band 0.35 eV wide at half its height in the cold, and 0.44 eV at 300 K. The two states' parabolas cross 1.3 eV up, which is the classical barrier to capture without light. Any error in HSE06's gap passes into these energies. Stiff modes rule the phonons' mean energy, so the Huang–Rhys factor is a lower bound. The hole is taken from its band's edge, though by this method it first traps itself in this crystal, by 0.15 eV, which would lower the zero-phonon line by as much. In our tests in GaN, this method's emission peaks were 0.15 to 0.9 eV too low.", "These further numbers aren't settled. By r²SCAN's own states, at +2, +1 and 0, (+1/0) lies 0.96 eV inside the conduction band. A carrier in a wide orbital is counted from its band edge there, and moves with it from r²SCAN to HSE06. The energy of so spread an electron depends on the cell. At its one k-point, the perfect crystal's lowest empty level lies 0.42 eV above the conduction-band bottom.", "These numbers aren't settled, and are only for information. With the Fermi level at the valence-band top, the formation energy came out at 0.78 eV or less at a charge of 0. A bound isn't a run's energy, but that of the next charge with a weakly bound carrier added.", "O₂ is taken as no richer than at 1000 K and 1 bar, and all else is at 0 K. With the Fermi level less than 2.55 eV above the valence-band top its energy is below zero, so it would form until it had pushed the Fermi level back.", "HSE06 often makes so wide a gap too narrow, by a few tenths of an eV or, in the widest, by over 2 eV, so levels may lie further from one edge or both than is given, and one just inside the true gap may be missed. The edges' error also passes into the formation energies of charged states, and of those with a shallow or localised carrier."]}, "run_times": {"this_property": ["Our DFT code, r²SCAN single point (2 atoms, 6×6×6 k-mesh): 3 s on 4 vCPUs (Intel Xeon).", "Our DFT code, HSE06 single point (2 atoms, 6×6×6 k-mesh): 3 s on 16 vCPUs (AMD EPYC).", "Our DFT code, r²SCAN single point with band energies (2 atoms, 432 k-points, bands at 4 k-points): 3 s on 4 vCPUs (Intel Xeon).", "Our DFT code, r²SCAN DFPT Γ-point phonons, permittivity and Born charges with their ground state (2 atoms, 7×7×7 k-mesh, further k-points of its own for the field's response): 7 s on 4 vCPUs (Intel Xeon).", "pydefect, finite-size charge corrections, 7 runs: 2 to 3 s each on 4 vCPUs (AMD EPYC), summing to 16 s.", "Its runs, timed or not, include those on the perfect crystal, and any on an element, but not those behind its hull of competing phases."]}}